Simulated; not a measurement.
{"formula": "RbNdSe2", "space_group": "R-3m", "property": "band gap", "method": {"name": "HSE06, without phonons or spin–orbit coupling", "program": "our DFT code", "known_error": "In our tests on six semiconductors with 4f electrons in the core, HSE06's gap was narrower than the measured one, mostly an edge of absorption, by 0.35 eV on average and by up to 0.6."}, "notes": ["Real 4f levels can lie within the gap, and absorb light below it.", "Coordinates of k are in the reciprocal axes of the conventional cell.", "The remaining notes are on the crystal's structure and ground state.", "Nd is calculated as trivalent, with its 4f electrons held in the core, so their moment and levels are left out. Its PAW file is pslibrary's, regenerated with an added f projector that was set by agreement with VASP."], "structure": {"cell": {"a": 4.335, "c": 23.738}, "sites": [["Rb", "3a", 0, 0, 0], ["Nd", "3b", 0, 0, 0.5], ["Se", "6c", 0, 0, 0.2346]], "relaxed_in": "r²SCAN+rVV10", "starting_structure": "a measured one from the Crystallography Open Database"}, "values": {"band_gap_eV": 2.65, "gap_type": "indirect", "valence_top_at": "Γ", "conduction_bottom_at": "zone-boundary point k = (0, 0.5, 1)", "least_direct_gap_eV": 3.26, "least_direct_gap_at": "zone-boundary point k = (0, 0.5, 1)"}, "ground_state": {"method": "r²SCAN+rVV10", "program": "our DFT code", "energy_above_hull_meV_per_atom": 0, "band_gap_eV": 2.17, "magnetic_order_without_4f_moments": "none"}, "run_times": {"this_property": ["Our DFT code, HSE06 single point with band energies (4 atoms, 81 k-points, bands at 3 k-points): 34 s on 16 vCPUs (AMD EPYC)."]}}